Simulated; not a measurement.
{"formula": "Y2Pd2In", "space_group": "Immm", "property": "orbital make-up of the electronic states", "method": {"name": "r²SCAN, with Löwdin's projections of the states", "program": "our DFT code", "known_error": "In our tests on 61 crystals, our DFT code and VASP agreed within 0.05 eV on a centre and 1 point on a share nine times in ten, but another choice of orbitals often changes a share by 10 to 60% of itself, and typically moves a centre by 0.1 eV, or by 0.3 for an early metal's d and 0.7 for a metal's p."}, "notes": ["Our DFT code projects the states on free atoms' orbitals, made orthogonal by Löwdin's method, and our own script averages over energy, so counts and shares are approximate.", "A shell's centre is the mean energy of the middle 80% of its filled states, over all its element's atoms, and its marks are the means around their 10% and 90% points. Its count includes its share of the bonds, so a formally empty shell has one too.", "Energies are from the Fermi level, and states are counted down to −12 eV, or −17 for Y 4d, In 5s and In 5p. A shell may have gaps between its marks, so its centre is a mean and needn't be a level. Weight in a distant band can pull a mark far out, and the centre too.", "Densities of states are of both spins, and are converged to about 5%, except beside narrow peaks and in dips. Those at the Fermi level are averaged over about 0.1 eV, so beside a steep edge they take in its tail.", "The rest of the states lies in shells that aren't named, such as most elements' outer s, or in no orbital, as between the atoms. Most metals' empty p shells aren't projected on, so their neighbours' counts and shares take in part of that weight.", "The d shell of Y is wide enough to take in part of the neighbours' states, so its weight in the filled states and at the Fermi level can be too high.", "These states are calculated without spin–orbit coupling, which would split In 5p."], "caution": "The crystal's structure or ground state is in some doubt; see the notes after the results.", "structure": {"cell": {"a": 4.555, "b": 5.856, "c": 8.272}, "sites": [["Y", "4i", 0, 0, 0.2952], ["Pd", "4g", 0, 0.2732, 0], ["In", "2b", 0, 0.5, 0.5]], "relaxed_in": "r²SCAN", "starting_structure": "a calculated one from the Alexandria database"}, "values": {"filled_shells": {"Y 4d": {"electrons_per_atom": 1.9, "centre_eV": -2.28, "lower_mark_eV": -5.0, "upper_mark_eV": -0.3}, "Pd 4d": {"electrons_per_atom": 9.3, "centre_eV": -3.43, "lower_mark_eV": -4.3, "upper_mark_eV": -2.2}, "In 5s": {"electrons_per_atom": 1.2, "centre_eV": -6.07, "lower_mark_eV": -7.2, "upper_mark_eV": -2.0}, "In 5p": {"electrons_per_atom": 2.5, "centre_eV": -2.25, "lower_mark_eV": -4.5, "upper_mark_eV": -0.3}}, "states_at_the_fermi_level_per_eV_per_atom": 0.58, "mean_states_per_eV_per_atom_in_ranges_from_the_fermi_level": {"−1.5 to 0 eV": 0.54, "−0.3 to 0 eV": 0.64, "0 to 0.3 eV": 0.51, "0 to 1.5 eV": 0.75}, "shares_at_the_fermi_level_percent": {"Y 4d": 44, "In 5p": 27, "Pd 4d": 17, "In 5s": 1, "the rest": 11}, "states_at_the_fermi_level_per_eV_per_atom_of_its_element": {"Y 4d": 0.64, "Pd 4d": 0.25, "In 5s": 0.03, "In 5p": 0.79}}, "ground_state": {"method": "r²SCAN", "program": "our DFT code", "energy_above_hull_meV_per_atom": 47, "magnetic_order": "none"}, "notes_on_the_results": {"notes": ["Within 1.5 eV of the Fermi level the density of states, per eV and atom and averaged over about 0.1 eV, is highest (1.24) at +1.45 eV. Within 1.5 eV of the Fermi level it is lowest (0.37) at the lower end of that range.", "The remaining notes are on the crystal's structure and ground state.", "The crystal lies 47 meV per atom above another structure of this formula, one from the Materials Project in space group P4/mbm."]}, "run_times": {"this_property": ["Our DFT code, r²SCAN single point with density of states (5 atoms, 10×10×10 k-mesh, 18×18×18 k-mesh for the density of states): 29 s on 16 vCPUs (Intel Xeon)."]}}